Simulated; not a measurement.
{"formula": "Fr2CuAsBr6", "space_group": "Fm-3m", "property": "refractive index and optical absorption", "method": {"name": "r²SCAN+rVV10 by independent particles, moved to HSE06's gap, without excitons, local fields, phonons or spin–orbit coupling", "program": "dft", "known_error": "In our tests on 54 crystals with direct gaps over 1.2 eV, it missed the refractive index measured below the gap by 3% on average, while Abbe numbers were about a quarter too high, and absorption near the edge was often only half the measured."}, "notes": ["The onsets share the error of HSE06's gap. In our tests on 80 compounds of Cu or Ag, HSE06 missed the measured gap by 0.35 eV on average, and was usually too narrow.", "The remaining notes are on the crystal's structure and ground state.", "Nearly all the compounds of Fr from which the hull is built are copies of like elements' compounds, so a missing competing phase is likelier than usual.", "r²SCAN binds monovalent Cu in halides too weakly against divalent Cu and the metal, by 0.3 to 0.5 eV for each Cu atom in our tests against measurement. So it makes the real CuCl, CuBr and CuI unstable, and halides with less Cu too stable.", "r²SCAN+rVV10 puts Cu's and Ag's filled d levels too high, so such a compound's gap is typically 1 to 2 eV too narrow, and can close."], "caution": "Some of these results are doubtful; see the notes after them.", "structure": {"cell": {"a": 10.67}, "sites": [["Fr", "8c", 0.25, 0.25, 0.25], ["Cu", "4a", 0, 0, 0], ["As", "4b", 0.5, 0.5, 0.5], ["Br", "24e", 0.2477, 0, 0]], "relaxed_in": "r²SCAN+rVV10", "starting_structure": "a guess, made by putting other elements into a known structure and scaling its cell"}, "values": {"refractive_index_at_long_wavelengths": 2.61, "electronic_permittivity": 6.81, "refractive_index_at_589_nm": 3.27, "abbe_number": null, "onset_of_direct_absorption_at_1_per_μm_eV": 2.34, "onset_above_band_gap_eV": 1.32, "onset_of_direct_absorption_at_10_per_μm_eV": 2.4, "direct_absorption_at_589_nm_per_μm": 0, "efficiency_of_an_ideal_solar_cell_0.5_μm_thick_by_direct_absorption_percent": 5.2}, "ground_state": {"method": "r²SCAN+rVV10", "program": "dft", "energy_above_hull_meV_per_atom": 28, "magnetic_order": "none"}, "notes_on_the_results": {"notes": ["Every transition is moved up by 0.96 eV, which makes the least direct gap 2.34 eV, as in HSE06. The band gap in HSE06 is 1.02 eV, and without phonons nothing is absorbed between the two.", "The transition across r²SCAN+rVV10's least direct gap, at L, is forbidden or nearly so: its Kane energy 2|p|²/m is under 0.01 eV. The first transition at that point whose mean Kane energy is 1 eV or more lies 0.81 eV higher. But absorption is strong just above that gap, so the transition across the least direct gap doesn't describe the edge.", "Up to 9 eV, the mean ε₂, smoothed by 0.1 eV, has peaks of 13 at 2.8 eV, 12 at 3.2 eV, 3.7 at 5.7 eV and 1.1 at 7.2 eV.", "The index rises by 1.0355 from 656 to 486 nm, for an Abbe number of 2.2, which doesn't count, since the crystal absorbs at or near those wavelengths.", "Sunlight (AM1.5G) offers 47.1 mA/cm² above the band gap of 1.02 eV, of which a film 500 nm thick on a mirror, with no reflection at its front, absorbs 8.2 by direct transitions. With only the radiative loss of a perfect absorber with that gap, a film's efficiency would be 5.2%. With so indirect a gap a real film also absorbs with a phonon's help, as silicon does, and could be far more efficient.", "Spin–orbit coupling, which is left out, narrows the least direct gap by 0.14 eV, and may move the onsets by as much."]}, "run_times": {"this_property": ["HSE06 single point (10 atoms, 4×4×4 k-mesh): 29 s on 16 vCPUs (Intel Xeon).", "r²SCAN+rVV10 single point with independent-particle optics, 2 runs (10 atoms, 5×5×5 k-mesh): 64 s (1 k-point for the optics, 17 empty bands) and 3.1 min (54 empty bands, k·p interpolation between the k-points) on 4 vCPUs (Intel Xeon).", "Together these used 24 vCPU-minutes."]}}